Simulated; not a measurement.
{"formula": "La3Sb2S", "space_group": "Immm", "property": "relaxed structure and formation energy", "method": {"name": "r²SCAN+rVV10", "program": "dft"}, "notes": ["The values with spin–orbit coupling rest on a further run, with no atom moved. All the others leave it out.", "The hull is built from a list of measured and predicted phases of these elements, in the same method. Most of those were relaxed by a learned potential and then loosely by DFT, which in a few left the potential's cell as it was.", "The states at the Fermi level are averaged over about 0.1 eV.", "A label such as La1 counts that element's sites, in the structure's order.", "The formation energy is relative to double hcp La, rhombohedral Sb and orthorhombic S₈."], "structure": {"cell": {"a": 4.464, "b": 6.354, "c": 13.378}, "sites": [["La", "2a", 0, 0, 0], ["La", "4i", 0, 0, 0.3438], ["Sb", "4j", 0.5, 0, 0.1704], ["S", "2d", 0.5, 0, 0.5]], "relaxed_in": "r²SCAN+rVV10", "before_relaxation": {"source": "a guess, made by putting other elements into a known structure and scaling its cell", "space_group": "Immm", "cell": {"a": 4.466, "b": 6.31, "c": 13.369}, "sites": [["La", "2a", 0, 0, 0], ["La", "4i", 0, 0, 0.3292], ["Sb", "4j", 0.5, 0, 0.1655], ["S", "2d", 0.5, 0, 0.5]]}}, "values": {"formation_energy_eV_per_atom": -1.798, "energy_above_hull_meV_per_atom": 37, "cohesive_energy_eV_per_atom": 5.36, "band_gap_eV": 0.0, "states_at_fermi_level_per_eV_per_atom": 0.34, "unenhanced_sommerfeld_coefficient_mJ_per_K2_per_mol_of_atoms": 0.81, "density_g_per_cm3": 6.06, "volume_Å3_per_atom": 31.62, "magnetic_order": "none", "formation_energy_with_spin_orbit_eV_per_atom": -1.801, "band_gap_with_spin_orbit_eV": 0.0, "states_at_fermi_level_with_spin_orbit_per_eV_per_atom": 0.34, "dimensions_of_bonding": 3, "is_polar": false, "nearest_neighbours_Å": {"La–S": 3.06, "La–Sb": 3.18}, "neighbours": {"La1": "2 S at 3.18 Å and 4 Sb at 3.19 Å", "La2": "2 S at 3.06 Å and 4 Sb (2 at 3.18 and 2 at 3.22 Å)", "Sb": "6 La (2 at 3.18, 2 at 3.19 and 2 at 3.22 Å) [octahedron]", "S": "6 La (4 at 3.06 and 2 at 3.18 Å) [SLa₆ octahedron, angles 86 to 94°]"}, "lowest_mixture_of_other_formulas": [{"formula": "LaSb", "space_group": "Fm-3m", "share_of_atoms": 0.667, "formation_energy_eV_per_atom": -1.52, "structure_is_from": "the Materials Project"}, {"formula": "LaS", "space_group": "Fm-3m", "share_of_atoms": 0.333, "formation_energy_eV_per_atom": -2.466, "structure_is_from": "the Materials Project"}], "energy_above_that_mixture_meV_per_atom": 37}, "notes_on_the_results": {"notes": ["DFT reaches this structure both by itself and after a learned potential has taken the relaxation's first steps. No distortion of lower symmetry was looked for, except any that an order of spins or orbitals brings, so the crystal may be unstable against one.", "Another structure of this formula, one from Alexandria in space group Fddd, lies 5 meV per atom below the crystal, which counts as a tie, and has nearly the same volume.", "No lower state came from starting with parallel spins."], "on_the_method": {"known_error": "On compounds with a large volume per atom in our tests, it missed measured formation enthalpies by 0.06 eV per atom and volumes by 1.7% on average. Its competing phases and elements may have used any of our builds. Put on one zero, their energies agreed within 0.13 meV per atom in nine of ten, but about one magnetic run in fifty ended in another state."}}, "run_times": {"relaxation_and_ground_state": ["The learned potential PET-MAD, first guess at the structure, which DFT may not use (6 atoms): 11 s on 4 vCPUs (AMD EPYC).", "r²SCAN+rVV10 single point, 6 runs (6 atoms): from 9 s (200 k-points, spin-polarised, light settings) to 18 s (48 k-points, spin-polarised) on 4 vCPUs, summing to 70 s.", "r²SCAN+rVV10 relaxation, 3 runs (6 atoms, 5 steps): from 7 s (72 k-points, spin-polarised) to 12 s (192 k-points) on 16 vCPUs, summing to 27 s.", "r²SCAN+rVV10 single point with band energies (6 atoms, 243 k-points, bands at 220 k-points): 10 s on 16 vCPUs (Intel Xeon).", "r²SCAN+rVV10 single point with density of states (6 atoms, 135 k-points, 1,080-point k-mesh for the density of states): 19 s on 16 vCPUs (Intel Xeon).", "r²SCAN+rVV10+SOC single point with density of states (6 atoms, 135 k-points, 1,080-point k-mesh for the density of states): 25 s on 16 vCPUs (Intel Xeon).", "Together these used 27 vCPU-minutes."]}}